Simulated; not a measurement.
{"formula": "AuGaCl5", "space_group": "C2/c", "property": "orbital make-up of the electronic states", "method": {"name": "r²SCAN+rVV10, with Löwdin's projections of the states", "program": "our DFT code", "known_error": "In our tests on 61 crystals, our DFT code and VASP agreed within 0.05 eV on a centre and 1 point on a share nine times in ten, but another choice of orbitals often changes a share by 10 to 60% of itself, and typically moves a centre by 0.1 eV, or by 0.3 for an early metal's d and 0.7 for a metal's p."}, "notes": ["Our DFT code projects the states on free atoms' orbitals, made orthogonal by Löwdin's method, and our own script averages over energy, so counts and shares are approximate.", "A shell's centre is the mean energy of the middle 80% of its filled states, over all its element's atoms, and its marks are the means around their 10% and 90% points. Its count includes its share of the bonds, so a formally empty shell has one too.", "Energies are from the Fermi level, and states are counted down to −12 eV, or −17 for Ga 4s, Ga 4p and Cl 3p. A shell may have gaps between its marks, so its centre is a mean and needn't be a level. Weight in a distant band can pull a mark far out, and the centre too.", "Densities of states are of both spins, and are converged to about 5%, except beside narrow peaks and in dips. Those at the Fermi level are averaged over about 0.1 eV, so beside a steep edge they take in its tail.", "The rest of the states lies in shells that aren't named, such as most elements' outer s, or in no orbital, as between the atoms. Most metals' empty p shells aren't projected on, so their neighbours' counts and shares take in part of that weight.", "These states are calculated without spin–orbit coupling, which would split Au 5d."], "caution": "The crystal's structure or ground state is in some doubt; see the notes after the results.", "values": {"filled_shells": {"Au 5d": {"electrons_per_atom": 9.3, "centre_eV": -3.76, "lower_mark_eV": -5.9, "upper_mark_eV": -1.8}, "Ga 4s": {"electrons_per_atom": 0.9, "centre_eV": -9.38, "lower_mark_eV": -16.6, "upper_mark_eV": -5.5}, "Ga 4p": {"electrons_per_atom": 1.5, "centre_eV": null, "lower_mark_eV": null, "upper_mark_eV": -3.0}, "Cl 3p": {"electrons_per_atom": 5.4, "centre_eV": -3.2, "lower_mark_eV": -5.9, "upper_mark_eV": -1.6}}, "states_at_the_fermi_level_per_eV_per_atom": 0.059, "mean_states_per_eV_per_atom_in_ranges_from_the_fermi_level": {"−1.5 to 0 eV": 0.21, "−0.3 to 0 eV": 0.072, "0 to 0.3 eV": 0.095, "0 to 1.5 eV": 0.095}, "shares_at_the_fermi_level_percent": {"Cl 3p": 54, "Au 5d": 39, "Ga 4p": 1, "the rest": 6}, "states_at_the_fermi_level_per_eV_per_atom_of_its_element": {"Au 5d": 0.16, "Ga 4s": 0.0, "Ga 4p": 0.002, "Cl 3p": 0.044}}, "structure": {"cell": {"a": 8.95, "b": 9.998, "c": 9.004, "beta": 113.62}, "sites": [["Au", "4c", 0.25, 0.25, 0], ["Ga", "4e", 0, 0.1914, 0.25], ["Cl", "4e", 0, 0.7204, 0.25], ["Cl", "8f", 0.1161, 0.3495, 0.1494], ["Cl", "8f", 0.1674, 0.0798, 0.448]], "relaxed_in": "r²SCAN+rVV10", "starting_structure": "a calculated one from the Alexandria database"}, "ground_state": {"method": "r²SCAN+rVV10", "program": "our DFT code", "energy_above_hull_meV_per_atom": 35, "magnetic_order": "none"}, "notes_on_the_results": {"notes": ["Part of Ga 4p lies far down, among the s bands, which pull its lower mark down to −16.6 eV, and can pull its centre too, which comes out at −8.53 eV, so neither is given as a value.", "Within 1.5 eV of the Fermi level the density of states, per eV and atom and averaged over about 0.1 eV, is highest (1.08) at the lower end of that range. Within 1.5 eV of the Fermi level it is lowest (0.000) at the upper end of that range.", "The remaining notes are on the crystal's structure and ground state.", "The ground state's bands, in r²SCAN+rVV10, touch or overlap only slightly, and that functional can close a real gap."]}, "run_times": {"this_property": ["Our DFT code, r²SCAN+rVV10 single point with density of states (14 atoms, 100 k-points, 968-point k-mesh for the density of states): 81 s on 16 vCPUs (Intel Xeon)."]}}